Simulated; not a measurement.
{"formula": "Ca3LaFe4O12", "space_group": "Pm", "property": "orbital make-up of the electronic states", "method": {"name": "r²SCAN+U (U = 2.5 eV on Fe), with Löwdin's projections of the states", "program": "our DFT code", "known_error": "In our tests on eleven compounds of Cr to Ni, VASP's U, which acts on other orbitals than our DFT code's, gave the d states 1 to 9 points more of the valence edge, in one made the lowest empty state another band's, and moved the d states' centre up by up to 0.4 eV and the anion's p down by up to 0.6 in the five where those were compared, while another choice of orbitals often changes a share by 10 to 60% of itself."}, "notes": ["Our DFT code projects the states on free atoms' orbitals, made orthogonal by Löwdin's method, and our own script averages over energy, so counts and shares are approximate.", "A shell's centre is the mean energy of the middle 80% of its filled states, over all its element's atoms, and its marks are the means around their 10% and 90% points. Its count includes its share of the bonds, so a formally empty shell has one too.", "What a shell has below the lowest energy that is counted, as in the 2s bands of N, O and F, is left out, so its count can be short.", "Energies are from the Fermi level, and states are counted down to −12 eV. A shell may have gaps between its marks, so its centre is a mean and needn't be a level. Weight in a distant band can pull a mark far out, and the centre too.", "The U lowers the filled states of the shell that it acts on and raises the empty ones, so these figures depend on its size.", "Densities of states are of both spins, and are converged to about 5%, except beside narrow peaks and in dips. Those at the Fermi level are averaged over about 0.1 eV, so beside a steep edge they take in its tail.", "The rest of the states lies in shells that aren't named, such as most elements' outer s, or in no orbital, as between the atoms. Most metals' empty p shells aren't projected on, so their neighbours' counts and shares take in part of that weight.", "The empty d shell of Ca is projected on for the shares, and not for the counts.", "The d shells of Ca and La are wide enough to take in part of the neighbours' states, so their weight in the filled states and at the Fermi level can be too high.", "The f shell of La is empty in the free atom, so its count is mixed in from other states, and its weight in the filled states and at the Fermi level depends much on the projection.", "The remaining notes are on the crystal's structure and ground state.", "r²SCAN+U can choose the wrong magnetic order, or give one to a crystal that really has none."], "caution": "The crystal's structure or ground state is in some doubt; see the notes after the results.", "structure": {"cell": {"a": 5.378, "b": 7.658, "c": 5.4, "beta": 90.1}, "sites": [["Ca", "1a", 0, 0, 0], ["Ca", "1a", 0.4845, 0, 0.4948], ["Ca", "1b", 0.506, 0.5, 0.4247], ["La", "1b", 0.9928, 0.5, 0.9355], ["Fe", "2c", 0.4959, 0.2434, 0.9608], ["Fe", "2c", 0.9943, 0.2437, 0.4616], ["O", "1a", 0.5665, 0, 0.9382], ["O", "1a", 0.915, 0, 0.4478], ["O", "1b", 0.0652, 0.5, 0.461], ["O", "1b", 0.4414, 0.5, 0.9752], ["O", "2c", 0.2041, 0.2148, 0.743], ["O", "2c", 0.2707, 0.2122, 0.2457], ["O", "2c", 0.7179, 0.2914, 0.674], ["O", "2c", 0.7793, 0.281, 0.1831]], "relaxed_in": "r²SCAN+U (U = 2.5 eV on Fe)", "starting_structure": "a guess, made by putting other elements into another crystal's structure, and relaxing or resizing it with learned potentials"}, "values": {"filled_shells": {"La 5d": {"electrons_per_atom": 1.2, "centre_eV": -3.46, "lower_mark_eV": -5.9, "upper_mark_eV": -1.7}, "La 4f": {"electrons_per_atom": 0.2, "centre_eV": -2.48, "lower_mark_eV": -5.0, "upper_mark_eV": -1.3}, "Fe 3d": {"electrons_per_atom": 5.6, "centre_eV": -6.21, "lower_mark_eV": -7.6, "upper_mark_eV": -2.5}, "O 2p": {"electrons_per_atom": 5.1, "centre_eV": -2.97, "lower_mark_eV": -5.8, "upper_mark_eV": -1.3}}, "states_at_the_fermi_level_per_eV_per_atom": 0.032, "mean_states_per_eV_per_atom_in_ranges_from_the_fermi_level": {"−1.5 to 0 eV": 0.39, "−0.3 to 0 eV": 0.1, "0 to 0.3 eV": 0.11, "0 to 1.5 eV": 0.13}, "shares_at_the_fermi_level_percent": {"O 2p": 68, "Fe 3d": 26, "Ca 3d": 1, "the rest": 5}, "states_at_the_fermi_level_per_eV_per_atom_of_its_element": {"Ca 3d": 0.001, "La 5d": 0.002, "La 4f": 0.001, "Fe 3d": 0.041, "O 2p": 0.036}}, "ground_state": {"method": "r²SCAN+U", "program": "our DFT code", "energy_above_hull_meV_per_atom": 1, "magnetic_order": "antiferromagnetic", "kind_of_order_is_decided_in_this_method": false}, "notes_on_the_results": {"notes": ["Within 1.5 eV of the Fermi level the density of states, per eV and atom and averaged over about 0.1 eV, is highest (1.07) at the lower end of that range. Within 1.5 eV of the Fermi level it is lowest (0.032) at the Fermi level.", "The remaining notes are on the crystal's structure and ground state.", "The magnetic order is undecided, since the lowest states are too close to rank with confidence.", "The electrons with a U may settle in several states, and this is the lowest that a search found in this cell.", "The crystal comes out as a metal with its U, which suits insulators: a U favours moments, and an order of charges or orbitals that would open a gap can be missed."]}, "run_times": {"this_property": ["Our DFT code, r²SCAN+U single point with density of states, 2 runs (40 atoms, 147 k-points, 720-point k-mesh for the density of states, spin-polarised): 16 min each on 16 vCPUs (Intel Xeon).", "Of these, the runs added for the analysis of the shells (methods run: r²SCAN+U) used 4.3 vCPU-hours.", "Of these, the runs added for the analysis of the Fermi level (methods run: r²SCAN+U) used 4.2 vCPU-hours.", "A calculation may also rest on runs that weren't added for it."]}}